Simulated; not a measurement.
{"step": "Mo(CH3)F5* → MoF5* + CH3*", "face": "Mo(110)", "about": "Part of a network of reactions for the thermal atomic layer deposition of Mo on itself. The slab was cut from the crystal at rev-vdW-DF2's lattice (a = 3.149 Å), and is 6.7 Å thick, with its lowest 50% of atoms held. In rev-vdW-DF2's tests of this slab with Cl, CO and an adatom, a finer k-mesh than the energies' moved an energy of adsorption by up to 0.03 eV (1.5%), a wider cell (where the site was the same) by 0.02 eV (0.8%), and more held layers by 0.02 eV (0.9%), where the percentages are of those energies' mean size. ", "method": "Plane-wave PAW DFT in our DFT code. rev-vdW-DF2 made the structures and vibrations, from starts that learned potentials proposed, and r²SCAN+rVV10, optB88-vdW and RPBE are single points on those structures. optB88-vdW is close kin to rev-vdW-DF2, so their agreement shows little, and RPBE has no dispersion, so it binds large fragments too weakly. A star marks what is adsorbed. Each fragment is alone in its cell on a clean face, where a film that grows is crowded and rough. Energies are electronic, with no zero-point energy unless they say so. The slab is Mo64, with its lowest 32 atoms held, in a cell of 1.12 nm² by 25 Å, with a dipole correction. Its k-mesh is 2×2 shifted for structures and 3×3 for energies, which are extrapolated from a Gaussian smearing of 0.2 eV. Each energy had a search for lower electronic states. rev-vdW-DF2's also tested for a magnet, and the other methods have spin only where it found one. Wavenumbers are with the slab held still, so by the reduced mass the stretch of a bond to one of its atoms is too low, by up to about half where that atom is much the lighter. Reactants and products are each at their lowest found, and apart, from runs that aren't among those timed here. For a metal complex that any cycle doses, a whole silane, H2, O2, O3 and N2O, that is only among the forms in which it lands from the gas. Atoms count as bonded within 1.22 times the sum of their covalent radii plus 0.1 Å, and hollows of different stacking aren't told apart.", "search": "The learned potential PET-MAD began 36 scans and 80 guesses with the bonds half made, and refined the lowest. Another learned potential climbed from 32 copies of the lowest tops. DFT tried 2 of the lowest paths, and a lower one may exist. Moves between sites and conformers are taken to be faster than the step. One calculator jumped between all these structures, which is the likely cause of any warning on its trajectory's energy.", "known_errors": ["Against 15 barriers of small molecules on Ru, Rh, Ir and NiAl, derived from measurements (three are those of functionals that match molecular beams, one of them RPBE), the mean absolute error was 0.41 eV (46% of the mean size) in rev-vdW-DF2, 0.50 (55%) in r²SCAN+rVV10, 0.35 (39%) in optB88-vdW and 0.16 (18%) in RPBE. On average rev-vdW-DF2 put the 7 from the gas 0.56 eV (77%) too low, the 5 splittings on the surface 0.29 eV (31%) too low and the 3 recombinations 0.28 eV (22%) too high. In rev-vdW-DF2, 29 differences between them of over 0.2 eV (0.87 on average) were 58% off, and 86% had the right sign. So rev-vdW-DF2 missed our pass mark (0.2 eV and 25%, with differences under 50% off and 85% right in sign). RPBE met it. Trends between faces are barely tested. No measured case had a halogen, a precursor or a large ligand, or was on Mo or a silicide.", "In all 26 whole reactions that were checked against tabulated enthalpies (of metal halides, carbonyls and RuO₄), all four methods put the way from the gaseous precursor to the film too far uphill, by a mean 1.6 to 1.9 eV a molecule (47% to 57% of the mean size). Their spread doesn't show this error, and how it's shared among the steps is unknown.", "A random 162 steps were searched again on PET-MAD alone, about three times as hard and from another seed. In rev-vdW-DF2 its top was over 0.1 eV lower (about 14% of a typical barrier) in 24, and that much higher in 11. Only 10 of the lower ones were converged saddles that lead to the products, and those were at most 0.5 eV lower.", "As a test of the program alone, VASP made r²SCAN+rVV10 single points on the same structures for 1099 steps of smaller fragments without spin. Its barriers differed from our DFT code's by a mean 0.004 eV (0.6% of their mean size), and by at most 0.03."], "outcome": "On the lowest proposed path DFT found no saddle, and its start relaxed straight to the products. The top is no stationary point: DFT relaxed it with its reacting coordinates held where PET-MAD's path was highest, and with springs on any other bond within the adsorbate that was about to part.", "rates": {"about": "By transition-state theory, at kT/h over the highest in free energy of the top and the two sides, with no tunnelling, diffusion or count of equivalent paths. Where two fragments meet, a constant is per site, and is to be multiplied by both coverages. The adsorbate's atoms vibrate harmonically on a rigid slab, with imaginary modes and those under 50 cm⁻¹ raised to that, which understates the entropy of what is loosely bound.", "°C": [200, 300, 400], "backward": {"rev-vdW-DF2_zero_point_change_to_the_top_eV": 0.0, "rev-vdW-DF2_prefactor_over_the_top_at_300_°C_per_s": "7.9e+12", "log10_rate_constant_per_s": {"rev-vdW-DF2": [-4.5, -1.4, 0.7], "r²SCAN+rVV10": [-5.6, -2.3, -0.1], "optB88-vdW": [-4.0, -1.0, 1.1], "RPBE": [-6.8, -3.4, -0.9], "range": [2.8, 2.4, 2.0], "range_without_RPBE": [1.6, 1.3, 1.2]}}}, "in_rev-vdW-DF2": {"apart": {"MoF5*": "Mo to 4 Mo; F to 1 Mo (×4)", "CH3*": "C to 3 Mo"}, "along_the_path": {"top": {"eV_against_the_top_on_the_structures_mesh": 0.0, "parting_Mo1–C2_Å": 2.58, "bonded": "Mo to 3 Mo; C to 2 Mo; H to 1 Mo; F to 1 Mo (×2); F to 2 Mo (×2)"}, "after": {"eV_against_the_top_on_the_structures_mesh": -1.94, "parting_Mo1–C2_Å": 3.51, "bonded": "Mo to 4 Mo; C to 3 Mo; H to 1 Mo; F to 1 Mo (×3); F to 3 Mo"}}, "at_the_top": {"bonds_to_the_slab_Å": {"Mo1–Mo(s)": [2.56, 2.57, 2.7], "C2–Mo(s)": [2.31, 2.46], "H5–Mo(s)": [2.01], "F6–Mo(s)": [2.25], "F8–Mo(s)": [2.29, 2.33], "F9–Mo(s)": [2.19], "F10–Mo(s)": [2.13, 2.31]}, "own_bonds_Å": {"Mo1–C2": 2.58, "C2–H5": 1.16, "Mo1–F6": 2.03, "Mo1–F7": 1.94, "Mo1–F8": 2.12, "Mo1–F9": 2.02, "Mo1–F10": 2.43}, "bader_charge_e": -2.08, "bader_charges_e": {"Mo1": 1.66, "C2": -0.47, "F6": -0.66, "F7": -0.63, "F8": -0.69, "F9": -0.66, "F10": -0.7}, "work_function_eV": {"clean": 4.84, "with_it": 5.54}, "d_band_centre_of_the_bonded_atoms_when_clean_eV": -0.21, "largest_move_of_a_slab_atom_Å": 0.23, "wavenumbers_cm-1": "116i 70 77 88 122 134 168 178 198 220 235 245 266 275 291 309 355 363 378 421 460 572 628 798 1257 1319 1433 2377 2901 2976", "structure_Å": "Mo1 0.00 0.00 2.06; C2 0.95 2.40 2.12; H3 0.17 2.19 2.88; H4 1.92 2.34 2.64; H5 0.79 3.54 2.03; F6 0.37 -1.99 2.11; F7 0.10 0.07 4.00; F8 2.11 -0.18 1.95; F9 -1.66 1.14 2.20; F10 -1.97 -1.40 1.81; Mo(s) -1.38 1.12 0.03; Mo(s) -0.46 -1.55 0.07; Mo(s) 1.37 1.14 0.22; Mo(s) 0.48 3.65 0.05; Mo(s) 2.40 -1.50 0.05; Mo(s) -3.20 -1.44 0.07"}}, "notes": ["Mo(CH3)F5* has no energy, as it relaxed to MoF4* + CH3* + F*.", "Past the top further bonds part, to give MoF4* + CH3* + F*, so the path doesn't end at the equation's products, and any backward rate follows only from detailed balance."], "run_times": ["a search for a fragment's poses with the learned potential PET-MAD (74 atoms): 774 s on 16 vCPUs (AMD EPYC).", "a search for a step's saddles with the learned potential PET-MAD (74 atoms): 4,410 s on 16 vCPUs (Intel Xeon).", "rev-vdW-DF2 search for a saddle and its ends in our DFT code, with the learned potential PET-MAD choosing the steps (74 atoms): 3,678 s on 16 vCPUs (Intel Xeon).", "rev-vdW-DF2 relaxation of a slab in our DFT code (64 atoms): 29 s on 16 vCPUs (AMD EPYC).", "rev-vdW-DF2 single point on a slab in our DFT code, with a search for lower electronic states, 3 runs (64 to 74 atoms): 20 to 1,252 s each on 16 vCPUs (AMD EPYC, Intel Xeon).", "r²SCAN+rVV10 single point on a slab in our DFT code, with a search for lower electronic states, 2 runs (64 to 74 atoms): 166 to 569 s each on 16 vCPUs (AMD EPYC, Intel Xeon).", "optB88-vdW single point on a slab in our DFT code, with a search for lower electronic states, 2 runs (64 to 74 atoms): 41 to 143 s each on 16 vCPUs (AMD EPYC, Intel Xeon).", "RPBE single point on a slab in our DFT code, with a search for lower electronic states, 2 runs (64 to 74 atoms): 45 to 51 s each on 16 vCPUs (AMD EPYC).", "searches for saddles and their ends with a learned potential, and not DFT (74 atoms): 62 s on one shared H100.", "rev-vdW-DF2 force constants of an adsorbate by finite differences in our DFT code, 2 runs (74 atoms): 383 to 482 s each on 16 vCPUs (AMD EPYC)."]}